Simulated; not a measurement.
{"property": "how strain changes a hop's barrier", "host": "diamond", "formula": "C", "defect": "an interstitial Au", "symbol": "Au_i", "method": "Plane-wave PAW DFT, in a supercell of 256 sites with one k-point away from Γ, Gaussian smearing of 0.01 eV and no symmetry, at 0 K and without vibrations, dispersion or spin–orbit coupling. The starts are the lowest form and the highest saddle of the lowest path for long-range travel that a search with elastic bands had found in r²SCAN, without strain and with an older build. r²SCAN relaxed the atoms to 0.005 eV/Å without strain, and to 0.01 at each strain of the series. The saddle, to twice those forces, came from a minimum-mode search that tested its curvature and order once but not its ends, and was mostly followed by relaxations across that mode and our own Newton steps along it. HSE06 and PBEsol each moved the atoms again, without strain. Each method has its own lattice and elastic constants, and its cutoff's middle is 450 eV in r²SCAN, 390 eV in HSE06 and 390 eV in PBEsol. Each relaxed cell was searched for lower electronic states. A strained one starts from the unstrained structure and magnetic order, so another form may come lower under strain. Dipoles come from the stress less the perfect supercell's, averaged over the defect's own symmetry. Charged formation energies have Kumagai and Oba's correction, with r²SCAN's static permittivity and its slope in the strain. Their dipoles take the band edge's own slope, in place of the program's estimated offset. A barrier is a plain difference of energies.", "known_error": "This kind missed its check against measurements. The main methods missed five measured migration volumes, all small, by 93% of their mean size on average. Only one was in a host with a gap, germanium, where r²SCAN has the right sign but over twice the size. No saddle's anisotropy was checked. A migration volume can depend on the supercell's size, mostly in oxides and Ge. In r²SCAN a larger supercell changed 13 of 77 migration volumes by over 10% and 0.5 Å³, with a median of 19% among those. Ten of them were among the 32 in oxides, and two among the five in Ge.", "definitions": "Strain and stress are positive in tension. The conventional cell's a lies along x and its b in the plane of x and y, and tensors are listed as xx, yy, zz, yz, xz and xy. The elastic dipole is minus the formation energy's slope in the strain, with the atoms' chemical potentials fixed. The relaxation volume is that energy's slope in the pressure, where 1 Å³ is 6.24 meV/GPa. It's the crystal's change of volume at a fixed number of sites. An atom's listed neighbours are only its nearest, and may leave out bonds that are over about a tenth longer. A charged defect's values depend on where its electrons go, and have the Fermi level tied to the valence band's top unless they name the conduction band. Where a strain splits either edge, dipoles and slopes take its mean. The barrier is the saddle's energy over the lowest form's, which needn't lie beside it, and leaves out the defect's formation. The migration dipole is the saddle's less the mean over the lowest form's orientations, and a positive migration volume means that pressure raises the barrier. Under biaxial strain the crystal is a film on the named plane with a free face, and under uniaxial stress a bar along the named direction with free sides, both by linear elasticity. Slopes are for the printed orientation under each equivalent plane or direction. The series takes at each sign the one that lowers the energy most, as if the defect could turn, and does so for the form and the saddle separately, so it gives the easiest copy of this hop, which needn't be enough for long-range travel. The barrier's slopes hold only while a strain splits the lowest form's orientations by less than kT.", "notes": ["In its lowest form the added Au has taken a site of C, and the lattice nearby has made room for the C that it ousted.", "This charge needn't be the stable one at a given Fermi level."], "host_crystal": {"space_group": "Fd-3m", "a_b_c_Å": {"r²SCAN": [3.56, 3.56, 3.56], "HSE06": [3.545, 3.545, 3.545], "PBEsol": [3.554, 3.554, 3.554]}, "volume_per_atom_Å3": {"r²SCAN": 5.64, "HSE06": 5.57, "PBEsol": 5.61}, "bulk_modulus_GPa": {"r²SCAN": 451, "HSE06": 471, "PBEsol": 451}, "elastic_constants_in_r²SCAN_GPa": {"C11": 1113, "C12": 120, "C44": 588}, "band_gap_eV": {"r²SCAN": 4.36, "HSE06": 5.33, "PBEsol": 4.03}, "gap_under_pressure_meV_per_GPa": {"r²SCAN": 5.1, "HSE06": 5.3, "PBEsol": 5.0}}, "lowest_form": {"charge": 1, "net_spin_μB": 0, "structure_in_r²SCAN": {"point_group_within_0.04_Å": "m", "in_words": "One Au has 5 C at 1.94 to 2.00 Å, and lies 0.36 Å from a site of C, which in the perfect crystal has 4 neighbours at a mean 1.54 Å. One C lies between the sites, with 3 C at 1.33 to 1.38 Å. One C has 3 C at 1.33 to 1.49 Å, and lies 0.53 Å from a site of C, which in the perfect crystal has 4 neighbours at a mean 1.54 Å. A site of C, which in the perfect crystal has 4 neighbours at a mean 1.54 Å, is empty, with 1 Au at 1.18 Å and 3 C at 1.62 to 1.69 Å from its middle. In all, the count of empty sites is 1, and that of guests and atoms off their own sites 5. The host's other largest moves are C by 0.32 Å and C by 0.32 Å.", "nearest_atoms_Å": ["C 0.01 -0.62 0.97", "C -1.23 -0.19 0.76", "Au -0.60 1.14 -0.60", "C 0.97 -0.62 0.01", "C 0.76 -0.19 -1.23", "C 2.03 -1.45 0.32", "C 0.32 -1.45 2.03", "C 1.88 0.53 -1.84", "C 0.00 -1.31 -1.85", "C 1.08 1.40 1.08", "C 0.22 2.38 -1.84", "C -1.84 2.38 0.22", "C -1.86 0.32 -1.86"]}, "Bader_charges_and_volumes_in_r²SCAN": "Au +0.70 e and 11.6 Å³; C -0.09 e and 5.2 Å³; C -0.07 e and 5.3 Å³", "elastic_dipole_eV": {"r²SCAN": [81.2, 55.0, 81.2, -9.6, 19.9, -9.6], "HSE06": [82.1, 54.5, 82.1, -10.5, 19.8, -10.5], "PBEsol": [78.4, 54.1, 78.4, -9.2, 18.1, -9.2]}, "relaxation_volume_Å3": {"r²SCAN": 25.7, "HSE06": 24.8, "PBEsol": 25.0}, "relaxation_volume_with_the_Fermi_level_at_the_conduction_band_Å3": {"r²SCAN": 26.6, "HSE06": 25.7, "PBEsol": 25.8}}, "saddle": {"charge": 1, "net_spin_μB": 0, "structure_in_r²SCAN": {"point_group_within_0.04_Å": "1", "in_words": "One Au has 7 C at 1.96 to 2.30 Å, and lies 0.62 Å from a site of C, which in the perfect crystal has 4 neighbours at a mean 1.54 Å. One C lies between the sites, with 3 C at 1.31 to 1.37 Å. One C has 3 C at 1.31 to 1.47 Å, and lies 0.42 Å from a site of C, which in the perfect crystal has 4 neighbours at a mean 1.54 Å. A site of C, which in the perfect crystal has 4 neighbours at a mean 1.54 Å, is empty, with 1 Au at 0.93 Å and 3 C at 1.66 to 1.68 Å from its middle. In all, the count of empty sites is 1, and that of guests and atoms off their own sites 5. The host's other largest moves are C by 0.43 Å and C by 0.37 Å.", "nearest_atoms_Å": ["C 0.51 -0.96 -0.20", "C 1.82 -0.86 -0.42", "Au 0.15 1.40 0.07", "C -0.44 -0.39 0.61", "C -1.66 0.00 0.34", "C -0.21 -1.20 1.70", "C -2.30 -0.95 -0.52", "C -2.28 0.82 1.39", "C 0.37 -2.19 0.62", "C 0.51 -0.09 -1.49", "C -1.34 1.82 -1.35", "C 1.48 2.70 -0.55", "C -0.51 2.67 1.44", "C 1.52 0.70 1.46"]}, "Bader_charges_and_volumes_in_r²SCAN": "Au +0.69 e and 11.6 Å³; C -0.11 e and 4.7 Å³; C -0.05 e and 5.7 Å³", "elastic_dipole_eV": {"r²SCAN": [90.0, 68.3, 65.0, -23.4, 4.2, -4.6], "HSE06": [90.1, 68.8, 65.4, -23.4, 4.4, -5.1], "PBEsol": [86.7, 66.6, 63.2, -22.3, 3.9, -4.3]}, "relaxation_volume_Å3": {"r²SCAN": 26.4, "HSE06": 25.5, "PBEsol": 25.6}, "relaxation_volume_with_the_Fermi_level_at_the_conduction_band_Å3": {"r²SCAN": 27.3, "HSE06": 26.3, "PBEsol": 26.5}}, "hop": {"largest_moves_between_its_ends": "C by (-0.2, -1.2, 0.5) Å", "barrier_eV": {"r²SCAN": 5.17, "HSE06": 5.21, "PBEsol": 4.85}, "migration_dipole_eV": {"r²SCAN": [17.5, -4.2, -7.5, -23.4, 4.2, -4.6], "HSE06": [17.3, -4.0, -7.4, -23.4, 4.4, -5.1], "PBEsol": [16.4, -3.7, -7.1, -22.3, 3.9, -4.3]}, "migration_volume_Å3": {"r²SCAN": 0.7, "HSE06": 0.7, "PBEsol": 0.7}, "slopes_of_the_barrier": {"meV_per_%_of_biaxial_strain": {"(0 0 1)": {"r²SCAN": -149, "HSE06": -150, "PBEsol": -145}, "(0 1 0)": {"r²SCAN": -109, "HSE06": -108, "PBEsol": -103}, "(1 0 0)": {"r²SCAN": 154, "HSE06": 156, "PBEsol": 151}}, "meV_per_%_of_strain_under_uniaxial_stress": {"[1 1 0]": {"r²SCAN": -27, "HSE06": -22, "PBEsol": -28}, "[1 -1 0]": {"r²SCAN": -120, "HSE06": -126, "PBEsol": -116}, "[1 0 -1]": {"r²SCAN": -11, "HSE06": -9, "PBEsol": -12}, "[0 1 1]": {"r²SCAN": 313, "HSE06": 314, "PBEsol": 300}, "[1 0 1]": {"r²SCAN": -97, "HSE06": -98, "PBEsol": -90}, "[0 1 -1]": {"r²SCAN": -161, "HSE06": -159, "PBEsol": -151}}}, "classical_rates_with_an_assumed_prefactor_of_1e13_per_s": {"at_400_°C": {"log10_of_hops_per_s": {"r²SCAN": -25.7, "HSE06": -26.0, "PBEsol": -23.3}, "factor_at_1_GPa_of_pressure": {"r²SCAN": 0.93, "HSE06": 0.93, "PBEsol": 0.93}, "range_of_the_methods_in_decades": 2.7}, "at_1000_°C": {"log10_of_hops_per_s": {"r²SCAN": -7.5, "HSE06": -7.6, "PBEsol": -6.2}, "factor_at_1_GPa_of_pressure": {"r²SCAN": 0.96, "HSE06": 0.96, "PBEsol": 0.96}, "range_of_the_methods_in_decades": 1.4}}}, "agreement_of_the_methods": "Each of the defect's volumes and slopes has 3 methods. Of the 14 that aren't close to zero, they agree on every sign, and their range is a median 5% of the largest size.", "series_in_r²SCAN": {"hydrostatic_pressure": {"volume_change_%": [-1.5, 0.0, 1.5], "pressure_GPa": [6.97, 0.0, -6.56], "lowest_form": {"mean_distance_from_Au_to_its_5_nearest_C_Å": [1.957, 1.965, 1.973]}, "saddle": {"mean_distance_from_Au_to_its_6_nearest_C_Å": [2.035, 2.045, 2.054]}, "barrier_eV": [5.202, 5.173, 5.144]}, "biaxial_strain_on_(0 0 1)_unless_another_is_named": {"strain_%": [-2.0, -1.0, 0.0, 1.0, 2.0], "stress_GPa": [-26.07, -12.54, 0.0, 11.62, 22.38], "volume_change_per_unit_strain": 1.78, "lowest_form": {"plane": ["(0 0 1)", "(0 0 1)", null, "(0 1 0)", "(0 1 0)"], "mean_distance_from_Au_to_its_5_nearest_C_Å": [1.946, 1.956, 1.965, 1.976, 1.986]}, "saddle": {"plane": ["(1 0 0)", "(1 0 0)", null, "(0 0 1)", "(0 0 1)"], "mean_distance_from_Au_to_its_6_nearest_C_Å": [2.017, 2.03, 2.045, 2.056, 2.068]}, "barrier_eV": [5.077, 5.125, 5.173, 5.244, 5.328]}, "uniaxial_stress_along_[1 1 0]_unless_another_is_named": {"strain_%": [-1.0, 0.0, 1.0], "stress_GPa": [-12.3, 0.0, 11.54], "volume_change_per_unit_strain": 0.88, "lowest_form": {"direction": ["[1 1 0]", null, "[1 0 1]"], "mean_distance_from_Au_to_its_5_nearest_C_Å": [1.959, 1.965, 1.969]}, "saddle": {"direction": ["[0 1 1]", null, "[0 1 -1]"], "mean_distance_from_Au_to_its_6_nearest_C_Å": [2.037, 2.045, 2.051]}, "barrier_eV": [5.016, 5.173, 5.321]}}, "run_times": ["r²SCAN relaxation and search for lower states of the perfect supercell, in the DFT code (256 atoms): 114 s on 8 vCPUs (AMD EPYC).", "r²SCAN relaxation and search for lower states, in the DFT code (257 atoms): 266 s on 8 vCPUs (AMD EPYC).", "r²SCAN relaxations and searches for lower states under strain of the perfect supercell, in the DFT code, 8 runs (256 atoms): 117 to 241 s each on 8 vCPUs (AMD EPYC).", "r²SCAN relaxations and searches for lower states under strain, in the DFT code (257 atoms): 1,272 s on 8 vCPUs (AMD EPYC).", "r²SCAN saddle search and search for lower states, in the DFT code (257 atoms): 747 s on 8 vCPUs (Intel Xeon).", "r²SCAN saddle searches and searches for lower states under strain, in the DFT code (257 atoms): 1,937 s on 8 vCPUs (Intel Xeon).", "HSE06 relaxation and search for lower states of the perfect supercell, in the DFT code (256 atoms): 571 s on 8 vCPUs (AMD EPYC).", "HSE06 relaxation and search for lower states, in the DFT code (257 atoms): 24 s on one H100.", "HSE06 saddle search and search for lower states, in the DFT code (257 atoms): 28 s on one H100.", "PBEsol relaxation and search for lower states of the perfect supercell, in the DFT code (256 atoms): 39 s on 8 vCPUs (AMD EPYC).", "PBEsol relaxation and search for lower states, in the DFT code (257 atoms): 104 s on 8 vCPUs (Intel Xeon).", "PBEsol saddle search and search for lower states, in the DFT code (257 atoms): 95 s on 8 vCPUs (Intel Xeon)."]}